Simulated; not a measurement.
{"formula": "HfRhPdGa", "space_group": "I-4m2", "property": "plasma frequency and Fermi velocity", "method": {"name": "r²SCAN", "program": "The DFT code and BoltzTraP2 26.3.1", "known_error": "In our tests on 28 metals, its plasma frequencies missed the measured ones by 13% in the median and were mostly too high, most of all in the magnets Fe and FeSn, at 1.7 and 2.6 times the measured."}, "notes": ["BoltzTraP2 interpolated the bands from 725 irreducible k-points. The sums over the Fermi surface are at 300 K, without spin–orbit coupling. The plasma frequency is Drude's, unscreened. All electrons are taken to have one mean free path λ, which isn't calculated. Correlations that make electrons heavier are left out."], "structure": {"cell": {"a": 4.081, "c": 7.502}, "sites": [["Hf", "2a", 0, 0, 0], ["Rh", "2c", 0, 0.5, 0.25], ["Pd", "2d", 0, 0.5, 0.75], ["Ga", "2b", 0, 0, 0.5]], "relaxed_in": "r²SCAN", "starting_structure": "a calculated one from the Alexandria database"}, "values": {"plasma_frequency_eV": 1.71, "rms_fermi_velocity_1e5_m_per_s": 3.57, "resistivity_times_mean_free_path_1e-16_ohm_m2": 66.0, "lowest_plasma_frequency_eV": 1.55, "highest_plasma_frequency_eV": 2.0, "resistivity_times_mean_free_path_along_best_axis_1e-16_ohm_m2": 46.3, "resistivity_times_mean_free_path_along_worst_axis_1e-16_ohm_m2": 83.7}, "ground_state": {"method": "r²SCAN", "program": "dft", "energy_above_hull_meV_per_atom": 38, "magnetic_order": "none"}, "notes_on_the_results": {"notes": ["The plasma frequency is 1.55 eV in the ab plane and 2.00 along c, with a root mean square of 1.71. On their own k-mesh, these sums have 0.14 states per eV and atom at the Fermi level.", "The resistivity times λ is 83.7 × 10⁻¹⁶ Ω m² in the ab plane and 46.3 along c, with a harmonic mean of 66.0."]}, "run_times": {"this_property": ["r²SCAN single point with band energies, 5 runs (4 atoms, 800 k-points): from 14 s (bands at 114 k-points) to 37 s (bands at 725 k-points) on 4 vCPUs (AMD EPYC), summing to 2.0 min.", "BoltzTraP2, band interpolation and Boltzmann transport, 3 runs (4 atoms, 4 bands): from 5 s (114 irreducible k-points) to 13 s (725 irreducible k-points) on 4 vCPUs (Intel Xeon), summing to 24 s.", "Together these used 9.5 vCPU-minutes."]}}